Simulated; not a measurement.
{"formula": "CaNiPtO4", "space_group": "Imma", "property": "effective masses", "method": {"name": "r²SCAN+U without spin–orbit coupling or phonons, as the bare bands' conductivity masses, averaged over each edge's carriers at 300 K", "program": "The DFT code and BoltzTraP2 26.3.1", "known_error": "We have no test on magnets, whose masses depend strongly on the functional and the U."}, "notes": ["A carrier's mass is the harmonic mean over directions.", "The distance to the next band is the least at one k-point, among the states within 0.1 eV of the edge.", "Spin–orbit coupling on its heavy atoms can change the masses markedly.", "The moments are held in their order, which a real crystal may have lost at 300 K. Another order, even of nearly the same energy, can halve or double a heavy mass.", "These masses can depend strongly on the U, and with the same U two codes differed by a quarter in one of our tests. Real carriers in such a crystal may hop as small polarons, which are left out.", "The remaining notes are on the crystal's structure and ground state.", "In our tests on oxides of divalent Mn or Ni, the gap in r²SCAN with a U was mostly too narrow, by up to 1.8 eV.", "r²SCAN+U can choose the wrong magnetic order, or give one to a crystal that really has none."], "caution": "Some of these results are doubtful; see the notes after them.", "structure": {"cell": {"a": 6.098, "b": 6.235, "c": 9.171}, "sites": [["Ca", "4e", 0, 0.25, 0.6374], ["Ni", "4c", 0.25, 0.25, 0.25], ["Pt", "4a", 0, 0, 0], ["O", "8h", 0, 0.0282, 0.2206], ["O", "8i", 0.2129, 0.25, 0.0159]], "relaxed_in": "r²SCAN+U (U = 2.4 eV on Ni)", "starting_structure": "a calculated one from the Alexandria database"}, "values": {"electron_mass_mₑ": 1.4, "electron_masses_by_direction_mₑ": {"along b": 0.84, "along a": 1.4, "along c": 3.5}, "electron_density_of_states_mass_mₑ": 3.9, "effective_density_of_conduction_states_at_300_K_per_cm3": 1.9e+20, "distance_to_the_next_conduction_band_of_its_spin_eV": 0.0, "hole_mass_mₑ": 2.0, "hole_masses_by_direction_mₑ": {"along a": 0.74, "along c": 14, "along b": 16}, "hole_density_of_states_mass_mₑ": 3.5, "effective_density_of_valence_states_at_300_K_per_cm3": 1.6e+20, "distance_to_the_next_valence_band_of_its_spin_eV": 0.27}, "ground_state": {"method": "r²SCAN+U", "program": "dft", "energy_above_hull_meV_per_atom": 66, "magnetic_order": "antiferromagnetic"}, "notes_on_the_results": {"notes": ["The gap of these bands, 1.47 eV, is well under HSE06's, 2.62, but HSE06 can overstate the gaps of such compounds, so either may be the nearer.", "The magnetic cell is twice as large as the crystal's primitive cell. That folds the bands, so the next band can be the same one, brought from another wavevector."]}, "run_times": {"this_property": ["r²SCAN+U single point with band energies, 7 runs (28 atoms, 108 k-points, spin-polarised): from 24 s (bands at 1 k-point) to 2.4 min (bands at 246 k-points) on 16 vCPUs (AMD EPYC), summing to 12 min.", "BoltzTraP2, band interpolation and Boltzmann transport (28 atoms, 12 bands, 717 irreducible k-points): 15 s on 4 vCPUs (Intel Xeon).", "Together these used 3.1 vCPU-hours."]}}